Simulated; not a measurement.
{"formula": "YInPo2", "space_group": "R-3m", "property": "electric field gradients and quadrupole couplings", "method": {"name": "r²SCAN+rVV10", "program": "dft", "known_error": "These runs use's own PAW data, which differ from the ground state's."}, "notes": ["The gradients are for atoms at rest. Vzz is the tensor's principal value of largest size. A coupling is the size of eQVzz/h, for the isotope's tabulated quadrupole moment Q (Stone, IAEA, INDC(NDS)-0833, 2021).", "Spin–orbit coupling is left out, which can move the gradients at and beside In and Po. In our tests it moved some heavy elements' by next to nothing, and Bi's in Bi₂Se₃ by over half.", "We haven't compared a gradient at Po with measurement, so the known error doesn't cover it.", "The remaining notes are on the crystal's structure and ground state.", "Nearly all the compounds of Po from which the hull is built are copies of like elements' compounds, so a missing competing phase is likelier than usual."], "caution": "Some of these results are doubtful; see the notes after them.", "values": {"sites": {"Y": {"Vzz_1e21_V_per_m2": -0.76, "asymmetry": 0.0}, "In": {"Vzz_1e21_V_per_m2": -0.86, "asymmetry": 0.0, "Vzz_axis": "along c", "isotope": "115In", "quadrupole_coupling_size_MHz": 16.1, "highest_NQR_line_MHz": 2.68}, "Po": {"Vzz_1e21_V_per_m2": 11.0, "asymmetry": 0.0}}}, "structure": {"cell": {"a": 4.477, "c": 24.45}, "sites": [["Y", "3a", 0, 0, 0], ["In", "3b", 0, 0, 0.5], ["Po", "6c", 0, 0, 0.2579]], "relaxed_in": "r²SCAN+rVV10", "starting_structure": "a guess, made by putting other elements into another crystal's structure, with its cell estimated from like compounds, by learned potentials and a fit to DFT's volumes"}, "ground_state": {"method": "r²SCAN+rVV10", "program": "dft", "energy_above_hull_meV_per_atom": 25, "magnetic_order": "none"}, "notes_on_the_results": {"notes": ["By Löwdin's projections in the DFT code, In's p orbital along the axis of Vzz holds 0.40 electrons, and the two across it 0.37 each on average. These counts move charge from anions to cations, so they compare only between sites with like neighbours, and to about 0.03 electron. In our tests an imbalance of under 0.2 electron followed the gradient poorly.", "At Y and Po, a coarser mesh of k-points may change the gradient by up to a quarter, or by 0.04 × 10²¹ V/m² where it is small.", "The remaining notes are on the crystal's structure and ground state.", "The ground state's bands, in r²SCAN+rVV10, touch or overlap only slightly, and that functional can close a real gap."]}, "run_times": {"this_property": ["r²SCAN+rVV10 single point with electric field gradients (4 atoms, 8,000 k-points): 60 s on 4 vCPUs (Intel Xeon).", "r²SCAN+rVV10 single point with electric field gradients on a coarser k-mesh as a check (4 atoms, 2,916 k-points): 24 s on 4 vCPUs (Intel Xeon).", "r²SCAN+rVV10 single point (4 atoms, 1,728 k-points): 66 s on 4 vCPUs (Intel Xeon).", "Together these used 10 vCPU-minutes."]}}